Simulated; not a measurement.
{"formula": "Ag2ZnSnS4", "space_group": "I-4", "property": "Raman spectrum", "method": {"name": "harmonic modes at Γ, from force constants, Born charges and Raman tensors by perturbation theory in r²SCAN, with Placzek's formula for a powder's areas at 532 nm and 300 K, off resonance", "program": "The DFT code, with our own scripts for the modes, their symmetries and their areas", "known_error": "In our tests on 40 insulators, half of 110 measured Raman lines were met within 1.4%, and nine in ten within 7%; the line of largest area was the one that is measured strongest in 8 of 10 crystals (whose spectra we took from memory), and no efficiency was set against a measured one."}, "notes": ["Strongest means of largest area. Widths aren't calculated, and a narrow line may stand taller.", "Only a few kinds of bond are examined in naming a mode's motion, so it may also stretch others.", "The values leave out spin–orbit coupling.", "The remaining notes are on the crystal's structure and ground state.", "r²SCAN puts Cu's and Ag's filled d levels too high, so such a compound's gap is typically 0.6 to 1.1 eV too narrow, and can close."], "caution": "Some of these results are doubtful; see the notes after them.", "values": {"lines_allowed_by_symmetry": 15, "strongest_line_cm-1": 334, "strongest_line_percent_of_area": 45, "strongest_line_efficiency_1e-9_per_cm_per_sr": 8800, "total_efficiency_1e-9_per_cm_per_sr": 20000, "lines": [{"frequency_cm-1": 32, "symmetry": "E", "area_percent_of_strongest": null, "kinetic_energy_and_motion": "Ag 81%"}, {"frequency_cm-1": 53, "symmetry": "B", "area_percent_of_strongest": 2, "kinetic_energy_and_motion": "Ag 77%, Zn 16%"}, {"frequency_cm-1": 57, "symmetry": "B", "area_percent_of_strongest": 7, "kinetic_energy_and_motion": "Ag 62%, Sn 25%"}, {"frequency_cm-1": 83, "symmetry": "E", "area_percent_of_strongest": 5, "kinetic_energy_and_motion": "Ag 37%, Sn 30%, Zn 22%"}, {"frequency_cm-1": 133, "symmetry": "E", "area_percent_of_strongest": 7, "kinetic_energy_and_motion": "Zn 38%, Ag 28%, Sn 21%"}, {"frequency_cm-1": 154, "symmetry": "B", "area_percent_of_strongest": 1, "kinetic_energy_and_motion": "Zn 52%, Sn 25%"}, {"frequency_cm-1": 195, "symmetry": "B", "area_percent_of_strongest": 14, "kinetic_energy_and_motion": "S 82%"}, {"frequency_cm-1": 212, "symmetry": "E", "area_percent_of_strongest": 20, "kinetic_energy_and_motion": "S 84%"}, {"frequency_cm-1": 235, "symmetry": "A", "area_percent_of_strongest": 2, "kinetic_energy_and_motion": "S 100%"}, {"frequency_cm-1": 270, "symmetry": "A", "area_percent_of_strongest": 48, "kinetic_energy_and_motion": "S 100%"}, {"frequency_cm-1": 272, "symmetry": "E", "area_percent_of_strongest": 6, "kinetic_energy_and_motion": "S 71%, Zn 22%; stretches Zn–S"}, {"frequency_cm-1": 293, "symmetry": "B", "area_percent_of_strongest": 3, "kinetic_energy_and_motion": "S 87%; stretches Zn–S"}, {"frequency_cm-1": 334, "symmetry": "A", "area_percent_of_strongest": 100, "kinetic_energy_and_motion": "S 100%; stretches Sn–S"}, {"frequency_cm-1": 339, "symmetry": "B", "area_percent_of_strongest": 3, "kinetic_energy_and_motion": "S 83%, Sn 17%; stretches Sn–S"}, {"frequency_cm-1": 340, "symmetry": "E", "area_percent_of_strongest": 6, "kinetic_energy_and_motion": "S 83%, Sn 16%; stretches Sn–S"}], "optical_modes_by_where_symmetry_allows_them": {"Raman": "3A", "Raman and infrared": "6B + 6E"}, "mean_electronic_permittivity": 6.76}, "structure": {"cell": {"a": 5.818, "c": 10.861}, "sites": [["Ag", "2a", 0, 0, 0], ["Ag", "2c", 0, 0.5, 0.25], ["Zn", "2b", 0, 0, 0.5], ["Sn", "2d", 0, 0.5, 0.75], ["S", "8g", 0.2238, 0.2448, 0.6213]], "relaxed_in": "r²SCAN", "starting_structure": "a calculated one from the Alexandria database"}, "ground_state": {"method": "r²SCAN", "program": "dft", "energy_above_hull_meV_per_atom": 0, "magnetic_order": "none"}, "notes_on_the_results": {"notes": ["Its lines under 50 cm⁻¹ aren't counted among the strongest, in the shares or in the efficiencies. They lie close to the laser's own line, and their areas go nearly as the inverse square of an unsure frequency. As calculated, and in percent of the strongest line above 50 cm⁻¹, the area is under 1 at 32 cm⁻¹.", "In the vibration at 334 cm⁻¹, with the largest move of an atom taken as 0.1 Å, the first-order changes of length include +0.07 Å for Zn–S (2.34 Å long), −0.10 Å for Sn–S (2.42 Å long) and +0.01 to +0.02 Å for Ag–S (2.55 to 2.56 Å long).", "With a least direct gap of only 0.96 eV in r²SCAN, the Raman strengths are rough, and in our test a gap of 1.2 eV gave ZnO the wrong strongest line. They grow fast as a gap narrows, so any error in the gap shows in them, and a laser of 2.33 eV that is near the real gap, or above it, gives other strengths, by resonance.", "Polar modes are given at their transverse frequencies, with only the Raman area that is scattered within about 15 cm⁻¹ of those. Their longitudinal and oblique waves scatter at other frequencies, up to 362 cm⁻¹, and are left out of the lines, the total and the shares.", "A separate calculation of its harmonic spectrum, by frozen waves, found no imaginary mode at its own wavevectors."]}, "run_times": {"this_property": ["r²SCAN DFPT Γ-point phonons, permittivity and Born charges with their ground state (8 atoms, 128 k-points, 432-point k-mesh for the density and further k-points of its own for the field's response): 92 s on 16 vCPUs (AMD EPYC).", "r²SCAN DFPT Raman tensors and χ⁽²⁾ with their ground state (8 atoms, 4×4×4 k-mesh, 12×12×12 k-mesh for the density and further k-points of its own for the field's response): 12 min on 16 vCPUs (AMD EPYC).", "Together these used 3.6 vCPU-hours."]}}